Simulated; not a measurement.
{"formula": "Ni3AgO", "space_group": "Pm-3m", "property": "electric field gradients and quadrupole couplings", "method": {"name": "r²SCAN", "program": "our DFT code", "known_error": "In our tests on 74 crystals, none a known magnet or with a U, 83 quadrupole couplings lay typically 10% from the measured ones, but small ones can be far off, and in four salts with nearly degenerate d orbitals Fe's Mössbauer splittings were mostly 1.6 to 3 times too large."}, "notes": ["The gradients are for atoms at rest. Vzz is the tensor's principal value of largest size. A coupling is the size of eQVzz/h, for the isotope's tabulated quadrupole moment Q (Stone, IAEA, INDC(NDS)-0833, 2021).", "The gradient at Ni is less sure than the known error says. In our repeats of gradients over 0.3 × 10²¹ V/m² that passed our other checks, our DFT code's and VASP's sizes differed by over a quarter at 17 of 48 sites of Ni and 12 of 44 of Ir, against 4% of all others.", "The gradients are those of the magnetic state, whose order, uneven filling of the orbitals or slight distortion can give a site a gradient or an asymmetry that the structure's symmetry forbids. Where it makes a site's atoms differ, the largest is given. An NQR line leaves out the hyperfine field of that order, which would split it."], "caution": "Some of these results are doubtful; see the notes after them.", "structure": {"cell": {"a": 3.842}, "sites": [["Ni", "3c", 0, 0.5, 0.5], ["Ag", "1a", 0, 0, 0], ["O", "1b", 0.5, 0.5, 0.5]], "relaxed_in": "r²SCAN", "starting_structure": "a calculated one from the Alexandria database"}, "values": {"sites": {"Ni": {"Vzz_1e21_V_per_m2": 9.89, "asymmetry": 0.11, "Vzz_axis": "along ⟨100⟩ (towards a neighbouring O)", "isotope": "61Ni", "quadrupole_coupling_size_MHz": 38.7, "highest_NQR_line_MHz": 19.4}, "Ag": {"Vzz_1e21_V_per_m2": -0.13, "asymmetry": 0.0}, "O": {"Vzz_1e21_V_per_m2": 0.16, "asymmetry": 0.0, "isotope": "17O", "quadrupole_coupling_size_MHz": 0.101, "highest_NQR_line_MHz": 0.03}}}, "ground_state": {"method": "r²SCAN", "program": "our DFT code", "energy_above_hull_meV_per_atom": 305, "magnetic_order": "antiferromagnetic"}, "notes_on_the_results": {"notes": ["Among the atoms of Ni, Vzz lies along 3 different directions.", "By Löwdin's projections, Ni's d orbitals hold 8.84 electrons, and dxy + dx²−y² − (dxz + dyz)/2 − dz² is +0.53, with z along the axis of Vzz. These counts move charge from anions to cations, so they compare only between sites with like neighbours, and to about 0.03 electron. A positive imbalance makes Vzz more positive, but uneven p orbitals, which aren't counted, often outweigh it.", "At Ag and O, a coarser mesh of k-points may change the gradient by up to a quarter, or by 0.04 × 10²¹ V/m² where it is small.", "The remaining notes are on the crystal's structure and ground state.", "DFT often gives a metal weak moments that the real one lacks, so this one's may not be real.", "In its magnetic order, a distortion strains the crystal by up to 1.9%, which is averaged out in the structure that is given."]}, "run_times": {"this_property": ["Our DFT code, r²SCAN single point with electric field gradients, 2 runs (10 atoms, spin-polarised): 53 s (12×12×12 k-mesh) and 87 s (15×15×15 k-mesh) on 16 vCPUs (AMD EPYC).", "Our DFT code, r²SCAN single point (10 atoms, 9×9×9 k-mesh, spin-polarised): 46 s on 16 vCPUs (AMD EPYC).", "Together these used 50 vCPU-minutes."]}}